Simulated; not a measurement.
{"formula": "TiCuSi", "space_group": "Pnma", "property": "shifts of the vibrations at Γ with pressure", "method": {"name": "harmonic modes at Γ, from force constants by perturbation theory in r²SCAN, in cells with 2% less and more volume, with the shape and atoms relaxed", "program": "The DFT code, with our own scripts for the modes and their slopes", "known_error": "In our only test on a metal, Sb, the slope was nearly twice the measured one, while in 14 insulators without moments, half of 62 measured slopes, all under 10 cm⁻¹ per GPa, were met within 0.4."}, "notes": ["A Grüneisen parameter is −d ln ν/d ln V, and a slope is that times the frequency over the bulk modulus, both at zero pressure and 0 K.", "In our tests, two codes' Grüneisen parameters differed by up to 0.15 for lines above 170 cm⁻¹, and mostly by up to 0.4 for those from 90 to 150, and none under 90 was compared. For a line near 90 cm⁻¹ that pressure softens fast, they were −5.9 and −4.4.", "In our tests on 20 non-magnetic metals in r²SCAN, 1.5 times the k-points along each axis changed the highest line's Grüneisen parameter by 3% or less in 18, and by 10 and 14% in the other two.", "The k-points can move a metal's low modes far: in our tests a denser mesh raised one by half in one metal, and made a large imaginary one real in another."], "caution": "Some of these results are doubtful; see the notes after them.", "structure": {"cell": {"a": 6.17, "b": 3.732, "c": 7.082}, "sites": [["Ti", "4c", 0.0174, 0.25, 0.1842], ["Cu", "4c", 0.1559, 0.25, 0.5688], ["Si", "4c", 0.2689, 0.25, 0.885]], "relaxed_in": "r²SCAN", "starting_structure": "a calculated one from the Materials Project"}, "values": {"highest_mode_slope_cm-1_per_GPa": 4.4, "highest_mode_gruneisen_parameter": 1.75, "least_gruneisen_parameter_of_modes_from_50_cm-1": 1.0, "modes": [{"frequency_cm-1": 98, "symmetry": "Ag", "allowed_in": "Raman", "gruneisen_parameter": 1.0, "slope_cm-1_per_GPa": 0.6, "kinetic_energy_and_motion": "Cu 66%, Si 18%, Ti 16%"}, {"frequency_cm-1": 142, "symmetry": "Au", "allowed_in": "neither Raman nor infrared", "gruneisen_parameter": 1.8, "slope_cm-1_per_GPa": 1.6, "kinetic_energy_and_motion": "Cu 88%"}, {"frequency_cm-1": 143, "symmetry": "B1u", "allowed_in": "infrared", "gruneisen_parameter": 1.6, "slope_cm-1_per_GPa": 1.4, "kinetic_energy_and_motion": "Cu 79%"}, {"frequency_cm-1": 144, "symmetry": "B2g", "allowed_in": "Raman", "gruneisen_parameter": 1.8, "slope_cm-1_per_GPa": 1.6, "kinetic_energy_and_motion": "Cu 90%"}, {"frequency_cm-1": 147, "symmetry": "B1g", "allowed_in": "Raman", "gruneisen_parameter": 1.6, "slope_cm-1_per_GPa": 1.5, "kinetic_energy_and_motion": "Cu 83%, Si 15%"}, {"frequency_cm-1": 148, "symmetry": "B3g", "allowed_in": "Raman", "gruneisen_parameter": 1.8, "slope_cm-1_per_GPa": 1.7, "kinetic_energy_and_motion": "Cu 87%"}, {"frequency_cm-1": 163, "symmetry": "Ag", "allowed_in": "Raman", "gruneisen_parameter": 1.7, "slope_cm-1_per_GPa": 1.8, "kinetic_energy_and_motion": "Cu 62%, Si 22%, Ti 16%"}, {"frequency_cm-1": 181, "symmetry": "B3u", "allowed_in": "infrared", "gruneisen_parameter": 1.65, "slope_cm-1_per_GPa": 1.9, "kinetic_energy_and_motion": "Cu 66%, Ti 28%"}, {"frequency_cm-1": 194, "symmetry": "Ag", "allowed_in": "Raman", "gruneisen_parameter": 1.63, "slope_cm-1_per_GPa": 2.0, "kinetic_energy_and_motion": "Ti 55%, Cu 34%"}, {"frequency_cm-1": 195, "symmetry": "B1g", "allowed_in": "Raman", "gruneisen_parameter": 1.8, "slope_cm-1_per_GPa": 2.2, "kinetic_energy_and_motion": "Ti 86%"}, {"frequency_cm-1": 196, "symmetry": "B2g", "allowed_in": "Raman", "gruneisen_parameter": 1.91, "slope_cm-1_per_GPa": 2.3, "kinetic_energy_and_motion": "Cu 76%, Ti 22%"}, {"frequency_cm-1": 216, "symmetry": "B3u", "allowed_in": "infrared", "gruneisen_parameter": 1.97, "slope_cm-1_per_GPa": 2.6, "kinetic_energy_and_motion": "Cu 51%, Ti 42%"}, {"frequency_cm-1": 221, "symmetry": "B1u", "allowed_in": "infrared", "gruneisen_parameter": 1.87, "slope_cm-1_per_GPa": 2.6, "kinetic_energy_and_motion": "Ti 57%, Cu 31%"}, {"frequency_cm-1": 224, "symmetry": "B2u", "allowed_in": "infrared", "gruneisen_parameter": 2.1, "slope_cm-1_per_GPa": 2.9, "kinetic_energy_and_motion": "Ti 53%, Cu 46%"}, {"frequency_cm-1": 228, "symmetry": "B2g", "allowed_in": "Raman", "gruneisen_parameter": 1.74, "slope_cm-1_per_GPa": 2.5, "kinetic_energy_and_motion": "Ti 90%"}, {"frequency_cm-1": 241, "symmetry": "Au", "allowed_in": "neither Raman nor infrared", "gruneisen_parameter": 1.91, "slope_cm-1_per_GPa": 2.9, "kinetic_energy_and_motion": "Ti 98%"}, {"frequency_cm-1": 243, "symmetry": "B3g", "allowed_in": "Raman", "gruneisen_parameter": 1.87, "slope_cm-1_per_GPa": 2.8, "kinetic_energy_and_motion": "Ti 99%"}, {"frequency_cm-1": 246, "symmetry": "Ag", "allowed_in": "Raman", "gruneisen_parameter": 1.77, "slope_cm-1_per_GPa": 2.7, "kinetic_energy_and_motion": "Ti 81%, Cu 16%"}, {"frequency_cm-1": 248, "symmetry": "B3u", "allowed_in": "infrared", "gruneisen_parameter": 1.77, "slope_cm-1_per_GPa": 2.7, "kinetic_energy_and_motion": "Ti 68%, Cu 32%"}, {"frequency_cm-1": 249, "symmetry": "B2g", "allowed_in": "Raman", "gruneisen_parameter": 1.85, "slope_cm-1_per_GPa": 2.9, "kinetic_energy_and_motion": "Ti 68%, Cu 21%"}, {"frequency_cm-1": 261, "symmetry": "B1u", "allowed_in": "infrared", "gruneisen_parameter": 1.99, "slope_cm-1_per_GPa": 3.2, "kinetic_energy_and_motion": "Ti 75%, Cu 25%"}, {"frequency_cm-1": 348, "symmetry": "B1u", "allowed_in": "infrared", "gruneisen_parameter": 1.66, "slope_cm-1_per_GPa": 3.6, "kinetic_energy_and_motion": "Si 82%; stretches Cu–Si"}, {"frequency_cm-1": 348, "symmetry": "B2g", "allowed_in": "Raman", "gruneisen_parameter": 1.52, "slope_cm-1_per_GPa": 3.3, "kinetic_energy_and_motion": "Si 90%; stretches Cu–Si"}, {"frequency_cm-1": 357, "symmetry": "B3u", "allowed_in": "infrared", "gruneisen_parameter": 1.6, "slope_cm-1_per_GPa": 3.6, "kinetic_energy_and_motion": "Si 92%; stretches Cu–Si"}, {"frequency_cm-1": 358, "symmetry": "Ag", "allowed_in": "Raman", "gruneisen_parameter": 1.81, "slope_cm-1_per_GPa": 4.0, "kinetic_energy_and_motion": "Si 70%, Ti 23%; stretches Cu–Si"}, {"frequency_cm-1": 360, "symmetry": "B3u", "allowed_in": "infrared", "gruneisen_parameter": 1.62, "slope_cm-1_per_GPa": 3.6, "kinetic_energy_and_motion": "Si 74%, Ti 24%; stretches Cu–Si"}, {"frequency_cm-1": 368, "symmetry": "B1u", "allowed_in": "infrared", "gruneisen_parameter": 1.65, "slope_cm-1_per_GPa": 3.8, "kinetic_energy_and_motion": "Si 77%; stretches Cu–Si"}, {"frequency_cm-1": 376, "symmetry": "Ag", "allowed_in": "Raman", "gruneisen_parameter": 1.7, "slope_cm-1_per_GPa": 4.0, "kinetic_energy_and_motion": "Si 78%; stretches Cu–Si"}, {"frequency_cm-1": 376, "symmetry": "B2g", "allowed_in": "Raman", "gruneisen_parameter": 1.61, "slope_cm-1_per_GPa": 3.8, "kinetic_energy_and_motion": "Si 88%; stretches Cu–Si"}, {"frequency_cm-1": 382, "symmetry": "B3g", "allowed_in": "Raman", "gruneisen_parameter": 1.64, "slope_cm-1_per_GPa": 3.9, "kinetic_energy_and_motion": "Si 86%; stretches Cu–Si"}, {"frequency_cm-1": 385, "symmetry": "Au", "allowed_in": "neither Raman nor infrared", "gruneisen_parameter": 1.6, "slope_cm-1_per_GPa": 3.8, "kinetic_energy_and_motion": "Si 86%; stretches Cu–Si"}, {"frequency_cm-1": 388, "symmetry": "B2u", "allowed_in": "infrared", "gruneisen_parameter": 1.71, "slope_cm-1_per_GPa": 4.1, "kinetic_energy_and_motion": "Si 79%; stretches Cu–Si"}, {"frequency_cm-1": 403, "symmetry": "B1g", "allowed_in": "Raman", "gruneisen_parameter": 1.75, "slope_cm-1_per_GPa": 4.4, "kinetic_energy_and_motion": "Si 77%; stretches Cu–Si"}], "bulk_modulus_GPa": 161, "percent_change_of_axes_for_1_percent_of_volume": {"a": 0.37, "b": 0.3, "c": 0.33}}, "ground_state": {"method": "r²SCAN", "program": "dft", "energy_above_hull_meV_per_atom": 0, "magnetic_order": "none"}, "notes_on_the_results": {"notes": ["If it's really a metal, free electrons largely hide the infrared lines.", "A separate calculation of its harmonic spectrum, by frozen waves, found no imaginary mode at its own wavevectors."]}, "run_times": {"this_property": ["r²SCAN relaxation in a fixed cell, 6 runs (12 atoms, 540 k-points): from 10 s (1 step) to 25 s (4 steps) on 16 vCPUs (AMD EPYC), summing to 1.8 min.", "r²SCAN DFPT Γ-point phonons with their ground state, 3 runs (12 atoms, 540 k-points): 20 to 23 min each on 16 vCPUs (AMD EPYC), summing to 65 min.", "Together these used 18 vCPU-hours."]}}